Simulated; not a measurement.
{"formula": "Cs2LiInBi2", "space_group": "Ibam", "property": "spin–orbit splittings at the band edges", "method": {"name": "r²SCAN with spin–orbit coupling", "program": "dft", "known_error": "In our tests on 11 semiconductors with no atom heavier than tellurium, r²SCAN's split-off energies were typically 5% under the measured ones (in Carrier and Wei, arXiv:cond-mat/0403409), while its gaps are usually too narrow, and its spin splittings have had only one test against measurement (Sakano et al., arXiv:1205.3005)."}, "notes": ["The bands, and so the gap, were made self-consistent with spin–orbit coupling, with no atom moved.", "The crystal has an inversion, which with time reversal keeps every level twofold, so no band's spins are split.", "The ground state's gap with the coupling is from another run, whose band edges were sought in another way.", "Coordinates of k are in the reciprocal axes of the conventional cell.", "The remaining notes are on the crystal's structure and ground state.", "Without spin–orbit coupling, the gap in r²SCAN+rVV10 of a compound of Pb, Bi or Po can be far wider than the real one, as it is in PbTe and Bi₂Te₃.", "With spin–orbit coupling a gap in r²SCAN+rVV10 is usually too narrow, so it needn't be nearer the real one than the gap without."], "caution": "Some of these results are doubtful; see the notes after them.", "values": {"r²SCAN_gap_without_the_coupling_eV": 0.59, "r²SCAN_gap_with_the_coupling_eV": 0.06, "valence_top_at": "zone-boundary point k = (0, 1, 0)", "conduction_bottom_at": "Γ", "valence_spin_splitting_meV": 0, "valence_spin_splitting_coefficient_α_eV_Å": 0, "conduction_spin_splitting_meV": 0, "conduction_spin_splitting_coefficient_α_eV_Å": 0}, "structure": {"cell": {"a": 7.191, "b": 17.571, "c": 7.243}, "sites": [["Cs", "8j", 0.2412, 0.1716, 0], ["Li", "4a", 0, 0, 0.25], ["In", "4b", 0.5, 0, 0.25], ["Bi", "8j", 0.2411, 0.4074, 0]], "relaxed_in": "r²SCAN+rVV10", "starting_structure": "a calculated one, made by putting other elements into a structure from the Materials Project or the Crystallography Open Database and relaxing it with the learned potential PET-OMat"}, "ground_state": {"method": "r²SCAN+rVV10", "program": "dft", "energy_above_hull_meV_per_atom": 0, "magnetic_order": "none"}, "notes_on_the_results": {"notes": ["In so narrow a gap the coupling may have inverted the bands, which this calculation doesn't check.", "Without the coupling, neither edge is a threefold level that lies clear of the other bands, so no split-off energy is given."]}, "run_times": {"this_property": ["r²SCAN single point, 2 runs (12 atoms): 16 s (24 k-points) and 31 s (96 k-points) on 4 vCPUs (Intel Xeon).", "r²SCAN single point with band energies (12 atoms, 72 k-points, bands at 78 k-points): 8 s on 16 vCPUs (AMD EPYC).", "r²SCAN single point with band energies (12 atoms, 72 k-points, bands at 18 k-points): 34 s on 4 vCPUs (Intel Xeon).", "r²SCAN+SOC single point with band energies (12 atoms, 32 k-points, with a search for the band edges over many further k-points): 13 s on 16 vCPUs (AMD EPYC).", "Together these used 11 vCPU-minutes."]}}